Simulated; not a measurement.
{"formula": "KI4Br", "space_group": "P-1", "property": "electric field gradients and quadrupole couplings", "method": {"name": "r²SCAN+rVV10", "program": "dft", "known_error": "In our tests on 74 crystals, 83 quadrupole couplings of various elements lay typically 10% from the measured ones, and within 25% four times in five, though small ones can be far off."}, "notes": ["The gradients are for atoms at rest. Vzz is the tensor's principal value of largest size. A coupling is the size of eQVzz/h, for the isotope's tabulated quadrupole moment Q (Stone, IAEA, INDC(NDS)-0833, 2021). A site's number counts its element's sites in the structure's order.", "Spin–orbit coupling is left out, which can move the gradients at and beside I. In our tests it moved some heavy elements' by next to nothing, and Bi's in Bi₂Se₃ by over half.", "The remaining notes are on the crystal's structure and ground state.", "The gap of a halide in r²SCAN+rVV10 is typically 25 to 35% too narrow, by our tests.", "With spin–orbit coupling a gap in r²SCAN+rVV10 is usually too narrow, so it needn't be nearer the real one than the gap without."], "caution": "The crystal's structure or ground state is in some doubt; see the notes after the results.", "structure": {"cell": {"a": 8.736, "b": 9.26, "c": 9.444, "alpha": 53.09, "beta": 56.33, "gamma": 72.52}, "sites": [["K", "2i", 0.2629, 0.5815, 0.2317], ["I", "2i", 0.1424, 0.1146, 0.6476], ["I", "2i", 0.0757, 0.7534, 0.5353], ["I", "2i", 0.338, 0.2825, 0.8425], ["I", "2i", 0.3037, 0.6088, 0.8204], ["Br", "2i", 0.3959, -0.0213, 0.8156]], "relaxed_in": "r²SCAN+rVV10", "starting_structure": "a calculated one from the Alexandria database"}, "values": {"sites": {"K": {"Vzz_1e21_V_per_m2": 0.94, "asymmetry": 0.44, "isotope": "39K", "quadrupole_coupling_size_MHz": 1.37, "highest_NQR_line_MHz": 0.705}, "I1": {"Vzz_1e21_V_per_m2": 139, "asymmetry": 0.05, "isotope": "127I", "quadrupole_coupling_size_MHz": 2319, "highest_NQR_line_MHz": 695}, "I2": {"Vzz_1e21_V_per_m2": 105, "asymmetry": 0.05, "isotope": "127I", "quadrupole_coupling_size_MHz": 1748, "highest_NQR_line_MHz": 524}, "I3": {"Vzz_1e21_V_per_m2": 152, "asymmetry": 0.04, "isotope": "127I", "quadrupole_coupling_size_MHz": 2527, "highest_NQR_line_MHz": 758}, "I4": {"Vzz_1e21_V_per_m2": 84.1, "asymmetry": 0.24, "isotope": "127I", "quadrupole_coupling_size_MHz": 1399, "highest_NQR_line_MHz": 415}, "Br": {"Vzz_1e21_V_per_m2": -29.6, "asymmetry": 0.56, "Vzz_axis": "at 90° to its shortest bond (to I)", "isotope": "79Br", "quadrupole_coupling_size_MHz": 221, "highest_NQR_line_MHz": 116}}}, "ground_state": {"method": "r²SCAN+rVV10", "program": "dft", "energy_above_hull_meV_per_atom": 72, "magnetic_order": "none"}, "notes_on_the_results": {"notes": ["By Löwdin's projections, Br's p orbital along the axis of Vzz holds 1.97 electrons, and the two across it 1.70 each on average. These counts move charge from anions to cations, so they compare only between sites with like neighbours, and to about 0.03 electron. In our tests such counts followed large changes of a gradient, but not always those of about 10%.", "The remaining notes are on the crystal's structure and ground state.", "The crystal's relaxation moved far from the starting structure.", "The crystal's strongest bonds, judged by their lengths, formed layers before its relaxation, and now form a three-dimensional network."]}, "run_times": {"this_property": ["r²SCAN+rVV10 single point with electric field gradients (12 atoms, 96 k-points): 32 s on 16 vCPUs (Intel Xeon).", "r²SCAN+rVV10 single point (12 atoms, 96 k-points): 33 s on 16 vCPUs (Intel Xeon).", "Together these used 17 vCPU-minutes."]}}